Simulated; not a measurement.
{"formula": "Sc4Au2ZnGa", "space_group": "R-3m", "property": "relaxed structure and formation energy", "method": {"name": "r²SCAN", "program": "our DFT code", "known_error": "On alloys and other crystals with few anions or none in our tests, it missed measured formation enthalpies by 0.05 eV per atom and volumes by 1.5% on average. Its competing phases and elements may have used any of our builds. Put on one zero, their energies agreed within 0.13 meV per atom in nine of ten, but about one magnetic run in fifty ended in another state."}, "notes": ["A learned potential took the relaxation's first steps, and DFT finished it. No distortion of lower symmetry was looked for, except any that an order of spins or orbitals brings, so the crystal may be unstable against one.", "The values with spin–orbit coupling rest on a further run, with no atom moved. All the others leave it out. In our tests on six compounds, our DFT code and VASP differed by 0.01 eV per atom on average in the coupling's effect on the formation energy.", "The hull is built from a list of measured and predicted phases of these elements, in the same method. Most of those were relaxed by a learned potential and then loosely by DFT, which in a few left the potential's cell as it was.", "In our tests the cohesive energies of 22 transition metals missed by 0.4 eV per atom on average, and a compound carries its elements' errors in proportion.", "The states at the Fermi level are averaged over about 0.1 eV.", "A label such as Sc1 counts that element's sites, in the structure's order.", "The formation energy is relative to hcp Sc (ferromagnetic in r²SCAN, unlike the real metal; the moments lower that metal by about 40 meV per Sc atom), fcc Au, hcp Zn and α-Ga.", "Our list of phases has no other structure of this formula, so none was compared."], "values": {"formation_energy_eV_per_atom": -0.689, "energy_above_hull_meV_per_atom": 26, "cohesive_energy_eV_per_atom": 4.1, "band_gap_eV": 0.0, "states_at_fermi_level_per_eV_per_atom": 0.63, "unenhanced_sommerfeld_coefficient_mJ_per_K2_per_mol_of_atoms": 1.48, "density_g_per_cm3": 7.7, "volume_Å3_per_atom": 19.12, "magnetic_order": "none", "formation_energy_with_spin_orbit_eV_per_atom": -0.708, "band_gap_with_spin_orbit_eV": 0.0, "states_at_fermi_level_with_spin_orbit_per_eV_per_atom": 0.62, "dimensions_of_bonding": 3, "is_polar": false, "nearest_neighbours_Å": {"Sc–Au": 2.83, "Sc–Ga": 2.91, "Sc–Zn": 2.92}, "neighbours": {"Sc1": "3 Ga at 2.91 Å, 1 Zn at 2.94 Å, 4 Au (3 at 2.96 and 1 at 3.03 Å) and 6 Sc (3 at 3.36 and 3 at 3.37 Å)", "Sc2": "4 Au (1 at 2.83 and 3 at 2.87 Å), 1 Ga at 2.92 Å, 3 Zn at 2.92 Å and 6 Sc (3 at 3.37 and 3 at 3.39 Å)", "Au": "8 Sc at 2.83 to 3.03 Å, 3 Zn at 3.31 Å and 3 Ga at 3.44 Å", "Zn": "8 Sc (6 at 2.92 and 2 at 2.94 Å) and 6 Au at 3.31 Å", "Ga": "8 Sc (6 at 2.91 and 2 at 2.92 Å) and 6 Au at 3.44 Å"}, "lowest_mixture_of_other_formulas": [{"formula": "Sc6Au5Zn", "space_group": "Cmmm", "share_of_atoms": 0.5, "formation_energy_eV_per_atom": -0.791, "structure_is_from": "Alexandria"}, {"formula": "Sc3Ga2", "space_group": "I4/mcm", "share_of_atoms": 0.208, "formation_energy_eV_per_atom": -0.643, "structure_is_from": "the Materials Project"}, {"formula": "Sc2AuZn", "space_group": "P4/mmm", "share_of_atoms": 0.167, "formation_energy_eV_per_atom": -0.651, "structure_is_from": "OQMD"}, {"formula": "ScZnGa", "space_group": "P6_3mc", "share_of_atoms": 0.125, "formation_energy_eV_per_atom": -0.617, "structure_is_from": "our own calculations"}], "energy_above_that_mixture_meV_per_atom": 26}, "structure": {"cell": {"a": 4.755, "c": 23.435}, "sites": [["Sc", "6c", 0, 0, 0.1254], ["Sc", "6c", 0, 0, 0.3756], ["Au", "6c", 0, 0, 0.2548], ["Zn", "3a", 0, 0, 0], ["Ga", "3b", 0, 0, 0.5]], "relaxed_in": "r²SCAN", "before_relaxation": {"source": "a calculated one from the Alexandria database", "space_group": "R-3m", "cell": {"a": 4.786, "c": 23.536}, "sites": [["Sc", "6c", 0, 0, 0.1253], ["Sc", "6c", 0, 0, 0.3754], ["Au", "6c", 0, 0, 0.2536], ["Zn", "3a", 0, 0, 0], ["Ga", "3b", 0, 0, 0.5]]}}, "notes_on_the_results": {"notes": ["No lower state came from starting with parallel spins."]}, "run_times": {"relaxation_and_ground_state": ["The learned potential PET-MAD, first guess at the structure, which DFT may not use (8 atoms): 13 s on 4 vCPUs (Intel Xeon).", "Our DFT code, r²SCAN single point, 5 runs (8 atoms): from 9 s (256 k-points, light settings) to 19 s (784 k-points) on 4 vCPUs (AMD EPYC), summing to 68 s.", "Our DFT code, r²SCAN relaxation (8 atoms, 256 k-points, 6 steps): 21 s on 4 vCPUs (AMD EPYC).", "Our DFT code, r²SCAN single point with band energies (8 atoms, 256 k-points, bands at 154 k-points): 15 s on 4 vCPUs (AMD EPYC).", "Our DFT code, r²SCAN single point with density of states (8 atoms, 108 k-points, 864-point k-mesh for the density of states): 16 s on 4 vCPUs (AMD EPYC).", "Our DFT code, r²SCAN+SOC single point with density of states (8 atoms, 108 k-points, 864-point k-mesh for the density of states): 16 s on 16 vCPUs (AMD EPYC).", "Together these used 13 vCPU-minutes."]}}